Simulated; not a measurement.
{"formula": "Li2In2SiS6", "space_group": "Cc", "property": "the gap and the moments in HISS, a hybrid with two range separations", "method": {"name": "a middle-range hybrid, starting from the crystal as relaxed in r²SCAN", "program": "dft", "run_in": "HISS", "in_general": "HISS has exact exchange only at middle range (Lucero et al., 2012). Spin–orbit coupling and zero-point motion are left out. Allowing for those, in our tests it usually beat HSE06 in main-group semiconductors above 1.5 eV (tetrahedral ones mostly within 0.3), copper and silver halides, and wide-gap ionic crystals, though there it stays too narrow. Narrower gaps were too wide, and transition-metal oxides' by up to 3 eV. The DFT code gives the levels and the moments, and our own scripts find the band edges among them.", "caveats": ["The authors of HISS fitted its three parameters partly to the band gaps of a small set of solids, and this crystal may have been among them."]}, "notes": ["The DFT code calculated the crystal as relaxed in r²SCAN, with no atom moved, in HISS, which has exact exchange only at middle range, on PBE: at most 36%, where two electrons are 0.8 Å apart, and none where they meet or are far apart."], "structure": {"cell": {"a": 12.17, "b": 7.077, "c": 12.15, "beta": 110.04}, "sites": [["Li", "4a", 0, 0.101, 0], ["Li", "4a", 0.2082, 0.2937, 0.6599], ["In", "4a", 0.0218, 0.4022, 0.3093], ["In", "4a", 0.344, 0.0694, 0.0046], ["Si", "4a", 0.2741, 0.2322, 0.2483], ["S", "4a", 0.0159, 0.2545, 0.4916], ["S", "4a", 0.2007, 0.2563, 0.0638], ["S", "4a", 0.2065, 0.0142, 0.7998], ["S", "4a", 0.2259, 0.4768, 0.3226], ["S", "4a", 0.3953, 0.2293, 0.6189], ["S", "4a", 0.4587, 0.2428, 0.3046]], "relaxed_in": "r²SCAN", "starting_structure": "a measured one from the Crystallography Open Database"}, "values": {"band_gap_by_HISS_in_eV": 3.75, "excess_of_the_least_direct_gap_over_the_band_gap_by_HISS_in_eV": 0}, "notes_on_the_results": {"notes": ["Band gap (HISS): 3.75 eV, direct, at Γ. r²SCAN's own gap is 2.65 eV, and direct."]}, "run_times": {"this_calculation": ["HISS single point with band energies (22 atoms, 24 k-points, bands at 2 k-points): 92 s on 32 vCPUs (AMD EPYC)."]}}